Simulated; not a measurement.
{"material": "amorphous Nb₀.₉Si₀.₁O₂.₄₅ on monolayer MoSe₂", "family": "amorphous insulators on monolayer channels", "design": {"channel": "MoSe2", "host": "Nb", "guest": "Si", "share": 0.1, "nitrogen": 0}, "what": "one periodic stack of amorphous Nb₀.₉Si₀.₁O₂.₄₅ and monolayer MoSe₂, with two interfaces", "formula": "Mo12Nb30H8O85Se24Si3", "method": "A stack is periodic, with one perfect trigonal prismatic sheet of 12 formula units between the two faces of a film of the insulator. The film was melted and quenched alone by the learned potential PET-MAD, with every mass set to 25 u, and four hydrogens on each face, which extra anions balance (two H₂O in an oxide). Restraints kept it within 21 Å, the anions apart, and each hydrogen on an anion near its face. That potential, with D3's dispersion, laid the sheet on the film and set the stack's height. Then r²SCAN+rVV10 relaxed its atoms for up to about eight steps at Γ, and r²SCAN at one other k-point lined up the sheet and the film's middle by the potentials at their atoms. The insulator's edges are medians over 6 cells of the glass alone, which PET-MAD quenched and r²SCAN relaxed. They are from PBE0 with 1/ε∞ of exact exchange, in one snapshot of PET-MAD's zero-point and 300 K vibrations. The sheet is cut from the 2H crystal, as r²SCAN+rVV10 relaxes that. Its edges are the free sheet's in HSE06, each moved as spin–orbit coupling moves r²SCAN's. The code is our DFT code, but for the crystal, the spin–orbit shifts and the glass's ε∞, which are VASP's.", "check_against_measurements": {"summary": "This method failed its check, against 20 barriers for holes by photoemission on MoS₂ and WS₂ of one or more layers. A change of insulator was 1.31 eV off (root mean square), where 0.5 was allowed and predicting no change gives 1.28. The values were 1.0 eV off, and the worst, one each of TiO₂ and ZnO, 2.5 eV. Three changes of channel on silica were 0.95 eV off, against 0.57. Six conduction edges by internal photoemission were from 0.4 eV too low to 1.4 eV too high. These figures are from before hydrogen was tethered to the anions in the melt. The channel's gap, which the barrier for electrons subtracts, is unchecked, as are the density, the permittivity and the bonds.", "properties": {}}, "caveats": ["The barriers rest on the dipoles of the film's faces, which the potential and the assumed amount of hydrogen set, and the standard errors leave that out. The potential feels no long-range field, and nothing keeps a film unpolarised. So a stack's barriers are for the film's middle, between faces whose own can differ by 2 eV. An insulator that is grown on a sheet may meet it quite differently, and its screening of the sheet's gap isn't included.", "A stack has a gap if r²SCAN gives it over 0.3 eV at its one k-point. The others are averaged in, and the mean is unsound if they are the majority.", "By our own rule, a cell is partly crystallised if its cations' strongest Bragg peak is over half a perfect crystal's. Glassy ones have 0.15 to 0.4 of it, and some lie between.", "The hybrid's gaps of these glasses can miss those of real films by about 2 eV either way. Silica's is 9.9 eV against a measured 8.9 (Afanas'ev and Stesmans, 2000).", "The quick quench leaves defects in some films, such as molecules of water, or silicon with under four anions."], "this_stack": {"electron_barrier_ev": -0.339, "hole_barrier_ev": 3.76, "r2scan_gap_at_one_k_point_ev": 1.024}, "mean_of_all_stacks": {"electron_barrier_ev": -0.085, "hole_barrier_ev": 3.506, "percent_with_a_gap": 100.0}, "partly_crystallised": false, "strongest_bragg_peak_of_the_cations": 0.249, "closest_pair_across_without_hydrogen": {"atoms": "Se–O", "angstrom": 2.83}, "hydrogens_on_no_anion": 0, "oxygens_with_two_or_more_hydrogens": 2, "silicons_with_under_four_anions": 0, "quench_ps": 14.1, "structure_from_learned_potential": {"lattice_angstrom": [[11.46, 0.0, 0.0], [-5.73, 9.924, 0.0], [0.0, 0.0, 25.448]], "sites_fractional": [["Mo", 0.1521, 0.6436, 0.073], ["Se", 0.8197, 0.3108, 0.0082], ["Se", 0.819, 0.3105, 0.1375], ["Mo", 0.3201, 0.9777, 0.0723], ["Se", 0.9863, 0.6432, 0.0072], ["Se", 0.9849, 0.6439, 0.1378], ["Mo", 0.1502, 0.1416, 0.0704], ["Se", 0.8179, 0.8096, 0.0071], ["Se", 0.8192, 0.8107, 0.1375], ["Mo", 0.3174, 0.4755, 0.0727], ["Se", 0.9836, 0.1434, 0.0063], ["Se", 0.986, 0.1434, 0.1366], ["Mo", 0.4861, 0.811, 0.0732], ["Se", 0.1529, 0.4779, 0.0071], ["Se", 0.1519, 0.4765, 0.138], ["Mo", 0.4851, 0.3094, 0.0719], ["Se", 0.1522, 0.975, 0.0062], ["Se", 0.152, 0.9766, 0.1357], ["Mo", 0.6525, 0.6434, 0.0729], ["Se", 0.3188, 0.3107, 0.0064], ["Se", 0.3147, 0.305, 0.1353], ["Mo", 0.8187, 0.9768, 0.0721], ["Se", 0.4848, 0.6424, 0.0088], ["Se", 0.4848, 0.6433, 0.1375], ["Mo", 0.6519, 0.1437, 0.0727], ["Se", 0.3199, 0.8106, 0.0089], ["Se", 0.3191, 0.8113, 0.1381], ["Mo", 0.8192, 0.4776, 0.0726], ["Se", 0.4862, 0.1435, 0.0068], ["Se", 0.4855, 0.1445, 0.1374], ["Mo", 0.9847, 0.8091, 0.0719], ["Se", 0.6529, 0.4778, 0.0074], ["Se", 0.651, 0.4756, 0.1375], ["Mo", 0.9862, 0.3107, 0.0723], ["Se", 0.6514, 0.9767, 0.0075], ["Se", 0.6532, 0.9781, 0.138], ["O", 0.3134, 0.1792, 0.4273], ["Nb", 0.2368, 0.9658, 0.6906], ["O", 0.6435, 0.4664, 0.7132], ["O", 0.577, 0.7994, 0.4039], ["Nb", 0.9249, 0.6516, 0.4435], ["Si", 0.5052, 0.2123, 0.3021], ["Nb", 0.7428, 0.8055, 0.7489], ["Nb", 0.6548, 0.9306, 0.8404], ["O", 0.6245, 0.1201, 0.4498], ["O", 0.6032, 0.1964, 0.2615], ["O", 0.6711, 0.0351, 0.6795], ["O", 0.5044, 0.1538, 0.3603], ["O", 0.3512, 0.4221, 0.4617], ["Nb", 0.408, 0.6252, 0.7733], ["O", 0.5899, 0.6602, 0.4917], ["Nb", 0.1995, 0.8471, 0.3879], ["O", 0.6934, 0.2979, 0.5397], ["O", 0.4169, 0.4735, 0.7384], ["O", 0.1896, 0.3077, 0.5428], ["O", 0.0686, 0.2053, 0.4405], ["O", 0.7027, 0.2754, 0.8896], ["O", 0.9131, 0.9251, 0.5702], ["O", 0.361, 0.1999, 0.7214], ["O", 0.4282, 0.4502, 0.2255], ["Nb", 0.1847, 0.1259, 0.3135], ["Nb", 0.9571, 0.2257, 0.3829], ["O", 0.3553, 0.5523, 0.8344], ["O", 0.1804, 0.7812, 0.6935], ["O", 0.7813, 0.9785, 0.8852], ["O", 0.448, 0.816, 0.7993], ["O", 0.8437, 0.7175, 0.7613], ["O", 0.7889, 0.9783, 0.7716], ["O", 0.2558, 0.6113, 0.7356], ["Nb", 0.4801, 0.5961, 0.4349], ["Si", 0.1508, 0.6673, 0.7396], ["O", 0.7377, 0.6911, 0.5917], ["O", 0.2876, 0.0408, 0.6098], ["Nb", 0.3529, 0.4175, 0.5758], ["O", 0.3262, 0.6196, 0.4157], ["O", 0.0927, 0.4254, 0.3748], ["Nb", 0.9321, 0.7982, 0.6227], ["Nb", 0.4619, 0.1476, 0.4327], ["O", 0.5536, 0.5321, 0.3851], ["O", 0.5903, 0.3243, 0.4501], ["O", 0.1775, 0.7432, 0.7958], ["O", 0.056, 0.6427, 0.3852], ["Nb", 0.451, 0.37, 0.6904], ["O", 0.0562, 0.8046, 0.5737], ["O", 0.7926, 0.8334, 0.6727], ["O", 0.3045, 0.3277, 0.64], ["O", 0.4078, 0.0947, 0.5142], ["O", 0.8095, 0.4635, 0.3993], ["O", 0.0986, 0.8069, 0.4551], ["O", 0.788, 0.0633, 0.3861], ["O", 0.2378, 0.211, 0.8297], ["O", 0.3522, 0.9447, 0.426], ["O", 0.7762, 0.9543, 0.484], ["O", 0.6726, 0.0072, 0.2813], ["O", 0.5314, 0.7588, 0.8964], ["O", 0.3131, 0.0078, 0.8511], ["O", 0.6241, 0.7434, 0.8077], ["O", 0.0386, 0.1465, 0.3411], ["O", 0.9532, 0.2264, 0.7188], ["Nb", 0.223, 0.9559, 0.5467], ["O", 0.5267, 0.9769, 0.8785], ["O", 0.163, 0.0623, 0.5123], ["O", 0.849, 0.7321, 0.4863], ["O", 0.5567, 0.3737, 0.3101], ["O", 0.9941, 0.5532, 0.7347], ["O", 0.4434, 0.3381, 0.5476], ["O", 0.5345, 0.2969, 0.6352], ["O", 0.5401, 0.06, 0.5983], ["O", 0.6276, 0.8285, 0.5719], ["Nb", 0.3229, 0.8453, 0.8433], ["O", 0.7119, 0.1258, 0.8095], ["O", 0.1916, 0.9793, 0.7583], ["Nb", 0.6908, 0.2964, 0.8154], ["Nb", 0.7865, 0.1505, 0.7346], ["O", 0.1563, 0.9645, 0.3526], ["O", 0.2872, 0.7829, 0.3415], ["Nb", 0.8248, 0.5532, 0.7337], ["Nb", 0.5268, 0.214, 0.5727], ["Si", 0.5243, 0.9799, 0.653], ["O", 0.0972, 0.0735, 0.2485], ["O", 0.751, 0.2991, 0.7405], ["Nb", 0.2451, 0.5999, 0.3497], ["Nb", 0.7638, 0.3363, 0.4664], ["O", 0.3714, 0.5869, 0.3089], ["O", 0.0643, 0.9349, 0.6652], ["O", 0.5702, 0.7333, 0.7124], ["O", 0.5165, 0.2556, 0.8098], ["O", 0.2882, 0.8234, 0.5507], ["O", 0.5025, 0.5519, 0.6331], ["O", 0.3487, 0.1376, 0.2835], ["Nb", 0.4258, 0.784, 0.5555], ["Nb", 0.6512, 0.9594, 0.439], ["O", 0.0969, 0.5529, 0.2933], ["Nb", 0.2159, 0.234, 0.4762], ["Nb", 0.9461, 0.4745, 0.335], ["Nb", 0.3183, 0.1367, 0.8014], ["Nb", 0.4486, 0.472, 0.292], ["Nb", 0.718, 0.5612, 0.3417], ["O", 0.6478, 0.6261, 0.293], ["O", 0.8678, 0.2877, 0.3311], ["Nb", 0.6165, 0.7351, 0.6362], ["O", 0.5037, 0.864, 0.4932], ["O", 0.8368, 0.5285, 0.2983], ["O", 0.886, 0.2869, 0.4448], ["O", 0.4692, 0.8207, 0.6353], ["O", 0.2949, 0.3156, 0.3222], ["Nb", 0.7731, 0.8148, 0.5272], ["O", 0.361, 0.5988, 0.557], ["O", 0.7886, 0.4815, 0.8082], ["O", 0.4228, 0.9984, 0.6914], ["O", 0.8437, 0.7008, 0.3831], ["O", 0.8844, 0.6453, 0.6656], ["O", 0.271, 0.746, 0.8992], ["O", 0.8936, 0.5162, 0.4922], ["H", 0.7193, 0.0287, 0.3148], ["H", 0.6089, 0.9123, 0.2834], ["H", 0.1385, 0.0539, 0.219], ["H", 0.6272, 0.1263, 0.2682], ["H", 0.4759, 0.672, 0.8781], ["H", 0.7724, 0.2803, 0.9124], ["H", 0.5605, 0.0678, 0.8913], ["H", 0.4638, 0.7728, 0.9138]]}, "structure_after_r2scan": {"lattice_angstrom": [[11.46, 0.0, 0.0], [-5.73, 9.924, 0.0], [0.0, 0.0, 25.448]], "sites_fractional": [["Mo", 0.1247, 0.6167, 0.0747], ["Se", 0.7929, 0.2838, 0.01], ["Se", 0.7922, 0.2837, 0.1395], ["Mo", 0.2927, 0.9509, 0.0742], ["Se", 0.9587, 0.6165, 0.0087], ["Se", 0.9576, 0.6167, 0.1398], ["Mo", 0.1234, 0.1159, 0.0727], ["Se", 0.7911, 0.7831, 0.0083], ["Se", 0.7912, 0.7836, 0.1392], ["Mo", 0.291, 0.4496, 0.0741], ["Se", 0.9574, 0.117, 0.0078], ["Se", 0.958, 0.1162, 0.1389], ["Mo", 0.4585, 0.7842, 0.074], ["Se", 0.1254, 0.451, 0.0089], ["Se", 0.1254, 0.4499, 0.14], ["Mo", 0.4582, 0.2833, 0.0737], ["Se", 0.1248, 0.9486, 0.0082], ["Se", 0.1247, 0.95, 0.1381], ["Mo", 0.6249, 0.6167, 0.074], ["Se", 0.2915, 0.2837, 0.0081], ["Se", 0.2886, 0.28, 0.138], ["Mo", 0.7915, 0.9503, 0.0736], ["Se", 0.4573, 0.6159, 0.0091], ["Se", 0.4583, 0.6182, 0.1388], ["Mo", 0.6244, 0.1166, 0.0743], ["Se", 0.2911, 0.7837, 0.0099], ["Se", 0.2923, 0.7841, 0.1399], ["Mo", 0.7918, 0.4509, 0.0742], ["Se", 0.4585, 0.1167, 0.0084], ["Se", 0.4584, 0.1175, 0.1396], ["Mo", 0.9571, 0.7823, 0.0738], ["Se", 0.6252, 0.4504, 0.0085], ["Se", 0.6248, 0.4498, 0.1393], ["Mo", 0.9596, 0.2835, 0.0742], ["Se", 0.6247, 0.9509, 0.0087], ["Se", 0.6253, 0.9503, 0.1395], ["O", 0.3282, 0.1973, 0.4287], ["Nb", 0.2431, 0.9713, 0.6894], ["O", 0.6483, 0.4684, 0.7097], ["O", 0.591, 0.8088, 0.4057], ["Nb", 0.9331, 0.6648, 0.4441], ["Si", 0.5151, 0.2236, 0.3027], ["Nb", 0.754, 0.8112, 0.7493], ["Nb", 0.6615, 0.9366, 0.8384], ["O", 0.6322, 0.1298, 0.4503], ["O", 0.6146, 0.2097, 0.2628], ["O", 0.6813, 0.0483, 0.6777], ["O", 0.5116, 0.1621, 0.3607], ["O", 0.3663, 0.4362, 0.4704], ["Nb", 0.4136, 0.6319, 0.7695], ["O", 0.6062, 0.6739, 0.4937], ["Nb", 0.2094, 0.8588, 0.3885], ["O", 0.7051, 0.3007, 0.5411], ["O", 0.4235, 0.4774, 0.7351], ["O", 0.2018, 0.312, 0.5446], ["O", 0.0788, 0.2197, 0.4402], ["O", 0.7136, 0.289, 0.8891], ["O", 0.9248, 0.9401, 0.5716], ["O", 0.3617, 0.1999, 0.7204], ["O", 0.4297, 0.4407, 0.2257], ["Nb", 0.1924, 0.1325, 0.3114], ["Nb", 0.9686, 0.2397, 0.381], ["O", 0.3657, 0.5596, 0.8305], ["O", 0.1878, 0.7858, 0.6904], ["O", 0.7859, 0.9873, 0.8836], ["O", 0.4543, 0.8203, 0.7952], ["O", 0.848, 0.7164, 0.7592], ["O", 0.7957, 0.9862, 0.7694], ["O", 0.2598, 0.6133, 0.7319], ["Nb", 0.4919, 0.606, 0.4385], ["Si", 0.1561, 0.6713, 0.7363], ["O", 0.7481, 0.7039, 0.5899], ["O", 0.2895, 0.0413, 0.6072], ["Nb", 0.3721, 0.4324, 0.5703], ["O", 0.3382, 0.6253, 0.4143], ["O", 0.1018, 0.4383, 0.3754], ["Nb", 0.9355, 0.7996, 0.6239], ["Nb", 0.4732, 0.1588, 0.4331], ["O", 0.5618, 0.5394, 0.3889], ["O", 0.6032, 0.3363, 0.4506], ["O", 0.1818, 0.7441, 0.7929], ["O", 0.0617, 0.6581, 0.3853], ["Nb", 0.454, 0.3699, 0.6887], ["O", 0.06, 0.8094, 0.5724], ["O", 0.7995, 0.8381, 0.672], ["O", 0.3224, 0.3383, 0.6355], ["O", 0.4142, 0.1052, 0.5135], ["O", 0.8204, 0.4763, 0.4004], ["O", 0.1116, 0.8167, 0.4567], ["O", 0.7975, 0.0767, 0.385], ["O", 0.2378, 0.2106, 0.8279], ["O", 0.3614, 0.9568, 0.4272], ["O", 0.7902, 0.9752, 0.4842], ["O", 0.671, 0.0134, 0.2829], ["O", 0.5405, 0.7642, 0.8946], ["O", 0.3123, 0.0071, 0.8509], ["O", 0.6363, 0.7515, 0.8072], ["O", 0.049, 0.1611, 0.3406], ["O", 0.9633, 0.2376, 0.7195], ["Nb", 0.2234, 0.9562, 0.5445], ["O", 0.5291, 0.981, 0.8734], ["O", 0.167, 0.0679, 0.5096], ["O", 0.8654, 0.7545, 0.4855], ["O", 0.5651, 0.3841, 0.3123], ["O", 0.9995, 0.5559, 0.7313], ["O", 0.4665, 0.3521, 0.5478], ["O", 0.5376, 0.2885, 0.635], ["O", 0.5403, 0.0513, 0.5945], ["O", 0.6419, 0.8467, 0.5724], ["Nb", 0.3271, 0.8469, 0.8407], ["O", 0.7196, 0.1346, 0.8076], ["O", 0.1969, 0.978, 0.7575], ["Nb", 0.6958, 0.2995, 0.8165], ["Nb", 0.7964, 0.1613, 0.7338], ["O", 0.1654, 0.9759, 0.3532], ["O", 0.2973, 0.7927, 0.3438], ["Nb", 0.8262, 0.5457, 0.7338], ["Nb", 0.5348, 0.2153, 0.5714], ["Si", 0.5322, 0.9848, 0.6523], ["O", 0.1024, 0.0755, 0.2482], ["O", 0.7624, 0.3123, 0.7404], ["Nb", 0.2564, 0.6091, 0.3489], ["Nb", 0.7754, 0.3489, 0.4679], ["O", 0.3754, 0.5943, 0.3052], ["O", 0.071, 0.9409, 0.6645], ["O", 0.5808, 0.7377, 0.7126], ["O", 0.5204, 0.2526, 0.8084], ["O", 0.2972, 0.8328, 0.5477], ["O", 0.5149, 0.5619, 0.6306], ["O", 0.358, 0.1492, 0.2843], ["Nb", 0.44, 0.8008, 0.5552], ["Nb", 0.664, 0.9725, 0.4378], ["O", 0.1057, 0.5677, 0.2946], ["Nb", 0.2219, 0.2404, 0.4768], ["Nb", 0.9536, 0.4903, 0.3351], ["Nb", 0.3204, 0.1363, 0.8015], ["Nb", 0.4518, 0.476, 0.2909], ["Nb", 0.7223, 0.5728, 0.3426], ["O", 0.6488, 0.6352, 0.2949], ["O", 0.8779, 0.3031, 0.3314], ["Nb", 0.6237, 0.7438, 0.6356], ["O", 0.516, 0.8741, 0.4924], ["O", 0.8442, 0.5434, 0.2995], ["O", 0.8956, 0.3002, 0.4448], ["O", 0.4791, 0.8242, 0.6371], ["O", 0.3016, 0.3229, 0.3234], ["Nb", 0.7885, 0.8362, 0.5275], ["O", 0.3785, 0.6159, 0.5552], ["O", 0.7895, 0.4873, 0.8074], ["O", 0.43, 0.005, 0.6895], ["O", 0.8493, 0.7112, 0.3841], ["O", 0.8899, 0.6495, 0.6645], ["O", 0.2795, 0.7457, 0.8953], ["O", 0.8976, 0.5302, 0.4941], ["H", 0.7177, 0.0255, 0.316], ["H", 0.6163, 0.9175, 0.278], ["H", 0.126, 0.0419, 0.2168], ["H", 0.6351, 0.1367, 0.2685], ["H", 0.4835, 0.677, 0.877], ["H", 0.769, 0.2949, 0.9191], ["H", 0.5536, 0.0587, 0.8953], ["H", 0.4771, 0.7774, 0.9155]]}, "definitions": "The barrier for holes is the channel's valence edge less the insulator's, and that for electrons is the insulator's conduction edge less the channel's. By our own rule, the glass's valence edge passes over one filled level for every 20 anions, which in oxides usually puts it 0.2 to 0.7 eV under the highest, and with nitrogen can put it further. Its conduction edge passes over up to as many empty levels that are spread over fewer than ten atoms.", "run_times": ["r²SCAN and HSE06 on the channel in our DFT code, 2 runs (3 to 12 atoms): 10 to 58 s each on 16 vCPUs (AMD EPYC).", "melt, quench and vibrations of the glass with PET-MAD, 6 runs (100 atoms): 766 to 1,734 s each on 4 vCPUs (AMD EPYC, Intel Xeon).", "r²SCAN relaxation of the glass in our DFT code, 6 runs (100 atoms): 225 to 1,044 s each on 16 vCPUs (AMD EPYC, Intel Xeon).", "levels of the glass in our DFT code, once with HSE06 and twice with dielectric-dependent PBE0, 6 runs (100 atoms): 267 to 774 s each on 16 vCPUs (AMD EPYC, Intel Xeon).", "melt and quench of the film with PET-MAD, 16 runs (126 atoms): 2,004 to 3,536 s each on 4 vCPUs (AMD EPYC).", "relaxation of the sheet on the film with PET-MAD and D3, 16 runs (162 atoms): 391 to 1,200 s each on 4 vCPUs (AMD EPYC).", "r²SCAN+rVV10 relaxation of the stack in our DFT code, 16 runs (162 atoms): 89 to 270 s each on 16 vCPUs (AMD EPYC, Intel Xeon)."]}